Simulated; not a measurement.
{"formula": "Pb2CrF6", "space_group": "P-1", "property": "effective masses", "method": {"name": "r²SCAN+U without spin–orbit coupling or phonons, as the bare bands' conductivity masses, averaged over each edge's carriers at 300 K", "program": "The DFT code and BoltzTraP2 26.3.1"}, "notes": ["A carrier's mass is the harmonic mean over directions.", "The distance to the next band is the least at one k-point, among the states within 0.1 eV of the edge.", "Spin–orbit coupling on its heavy atoms can change the masses markedly.", "The moments are held in their order, which a real crystal may have lost at 300 K. Another order, even of nearly the same energy, can halve or double a heavy mass.", "Values are capped at 50 mₑ. A heavier mass is only rough, and the interpolation's noise can make it far too light.", "These masses can depend strongly on the U, and with the same U two codes differed by a quarter in one of our tests. Real carriers in such a crystal may hop as small polarons, which are left out.", "The remaining notes are on the crystal's structure and ground state.", "In our tests on five chlorides and bromides, the gap in r²SCAN with a U was up to 1.5 eV too narrow. We have tested no fluoride, whose gap may be several eV too narrow.", "With spin–orbit coupling a gap in r²SCAN+U is usually too narrow, so it needn't be nearer the real one than the gap without.", "r²SCAN+U can choose the wrong magnetic order, or give one to a crystal that really has none."], "caution": "Some of these results are doubtful; see the notes after them.", "values": {"electron_mass_mₑ": 1.4, "electron_masses_by_direction_mₑ": {"at 21° from the normal to the ac plane": 1.1, "at 15° from the normal to the bc plane": 1.2, "at 14° from c": 2.2}, "electron_density_of_states_mass_mₑ": 2.4, "effective_density_of_conduction_states_at_300_K_per_cm3": 9.2e+19, "distance_to_the_next_conduction_band_of_its_spin_eV": 0.22, "hole_mass_mₑ": "over 50", "hole_masses_by_direction_mₑ": {"at 21° from [10−1]": 30, "across that direction": "over 50"}, "hole_density_of_states_mass_mₑ": 21, "effective_density_of_valence_states_at_300_K_per_cm3": 2.4e+21, "distance_to_the_next_valence_band_of_its_spin_eV": 0.52}, "structure": {"cell": {"a": 4.022, "b": 5.876, "c": 6.197, "alpha": 116.44, "beta": 91.97, "gamma": 90.02}, "sites": [["Pb", "2i", 0.2633, 0.3339, 0.6615], ["Cr", "1a", 0, 0, 0], ["F", "2i", 0.2149, 0.3369, 0.0975], ["F", "2i", 0.2255, 0.9383, 0.2601], ["F", "2i", 0.2458, 0.7, 0.5861]], "relaxed_in": "r²SCAN+U (U = 1 eV on Cr)", "starting_structure": "a calculated one from the Alexandria database"}, "ground_state": {"method": "r²SCAN+U", "program": "dft", "energy_above_hull_meV_per_atom": 55, "magnetic_order": "antiferromagnetic"}, "notes_on_the_results": {"notes": ["Holes: 30.2 mₑ at 21° from [10−1] and 120 across that direction, with a harmonic mean of 60. Their density-of-states mass, with all bands and valleys, is 20.8 mₑ. At the edge's own wavevector, the next band of its spin lies 0.55 eV lower. Among the states within 0.1 eV of the edge, that vertical distance falls to about 0.52 eV.", "The magnetic cell is twice as large as the crystal's primitive cell. That folds the bands, so the next band can be the same one, brought from another wavevector."], "on_the_method": {"known_error": "We have no test on magnets or on bands as narrow as its holes', whose masses depend strongly on the functional and the U, and whose real carriers often hop as small polarons."}}, "run_times": {"this_property": ["r²SCAN+U single point with band energies, 5 runs (18 atoms, 150 k-points, spin-polarised): from 41 s (bands at 106 k-points) to 1.9 min (bands at 320 k-points) on 16 vCPUs (Intel Xeon), summing to 5.6 min.", "BoltzTraP2, band interpolation and Boltzmann transport (18 atoms, 6 bands, 632 irreducible k-points): 11 s on 4 vCPUs (AMD EPYC).", "Together these used 90 vCPU-minutes."]}}